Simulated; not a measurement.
{"formula": "ZnSiAs2", "space_group": "I-42d", "property": "lattice thermal conductivity", "of": {"temperature_K": 600}, "method": {"name": "the phonons' Boltzmann equation with three-phonon, four-phonon and isotope scattering, and wave-like tunnelling between branches, on forces from r²SCAN", "program": "The DFT code, phono3py 4.13 and FourPhonon 1.3, with our own scripts for the force constants", "known_error": "In our test of r²SCAN near 300 K on 44 crystals that are bonded in three dimensions, it lay typically 13% above single crystals' measured values and 50% above polycrystals', and one in ten was off by a factor of 2."}, "notes": ["The crystal is taken as perfectly ordered, and any mixing of its elements on one kind of site, as in a solid solution, would usually lower the conductivity, and greatly if their masses differ widely.", "The conductivity is a mean over directions, for the perfect lattice as it is at 0 K, whether or not that survives to this temperature.", "The force constants were fitted to the forces in 140 randomly displaced supercells, with Born charges found by perturbation theory with r²SCAN.", "The strongest bonds set the cubic forces' share, which says little of a loosely held atom.", "The carriers' medians are weighted by the heat that each mode carries, and that of the free path needn't be the product of the other two. These medians follow whichever modes still carry the heat, so more scattering can raise them.", "Branches are counted from the lowest at each wavevector.", "The phonons' mesh has 1,210 wavevectors, and a listed mode's share of the heat is that of all its equivalent wavevectors together. The modes nearest Γ also stand for the longer waves that the mesh misses, so their shares, and those of the lowest frequencies, depend on the mesh. The four-phonon rates are sampled at random, so the lifetime and share of a mode that is scattered mostly that way can be far off.", "Tunnelling between branches is in the conductivity, and is left out of the shares of the heat and of the medians. Tunnelling isn't calculated again for any figure in grains, with one isotope or without four-phonon scattering.", "The grains' walls are taken to scatter every phonon.", "Wavevectors q are in the reciprocal axes of the conventional cell.", "The remaining notes are on the crystal's structure and ground state.", "The gap in r²SCAN is typically 20 to 30% too narrow, by our tests."], "values": {"conductivity_W_per_m_K": 9.9, "conductivity_by_axis_W_per_m_K": {"a": 10, "b": 10, "c": 9.4}, "isotopically_pure_conductivity_W_per_m_K": 10, "conductivity_in_100_nm_grains_W_per_m_K": 4.8, "lattice_thermal_diffusivity_mm2_per_s": 5.3, "isochoric_heat_capacity_MJ_per_m3_K": 1.88, "heat_carriers": {"median_free_path_nm": 110, "median_speed_km_per_s": 2.8, "median_lifetime_ps": 33, "percent_of_heat_capacity_that_carries_half_the_heat": 0.71}, "frequency_below_which_heat_is_carried_cm-1": {"50%": 50, "90%": 118}, "percent_of_heat_by_frequency_cm-1": {"0 to 20": 5, "20 to 40": 32, "40 to 60": 27, "60 to 80": 17, "80 to 100": 7, "100 to 120": 3, "120 to 140": 3, "140 to 160": 2, "160 to 180": 2, "over 180": 3}, "percent_of_heat_by_branch": {"1": 31, "2": 26, "3": 23, "4": 2, "5": 4, "6": 2, "7 to 24": 12}, "modes_that_carry_the_most_heat": [{"branch": 3, "at": "q = (1/11, 0, 0)", "equivalent_wavevectors": 4, "frequency_cm-1": 28, "speed_km_per_s": 5.1, "lifetime_ps": 140, "percent_of_heat": 5.3}, {"branch": 3, "at": "q = (1/11, 0, 1/5)", "equivalent_wavevectors": 8, "frequency_cm-1": 45, "speed_km_per_s": 5.2, "lifetime_ps": 56, "percent_of_heat": 4.1}, {"branch": 1, "at": "q = (1/11, 0, 1/5)", "equivalent_wavevectors": 8, "frequency_cm-1": 20, "speed_km_per_s": 2.5, "lifetime_ps": 230, "percent_of_heat": 3.7}, {"branch": 3, "at": "q = (0, 0, 1/5)", "equivalent_wavevectors": 2, "frequency_cm-1": 30, "speed_km_per_s": 4.8, "lifetime_ps": 170, "percent_of_heat": 3.3}, {"branch": 2, "at": "q = (1/11, 0, 0)", "equivalent_wavevectors": 4, "frequency_cm-1": 20, "speed_km_per_s": 3.5, "lifetime_ps": 160, "percent_of_heat": 2.8}, {"branch": 1, "at": "q = (1/11, 1/11, 0)", "equivalent_wavevectors": 4, "frequency_cm-1": 20, "speed_km_per_s": 2.6, "lifetime_ps": 270, "percent_of_heat": 2.2}, {"branch": 1, "at": "q = (2/11, 1/11, 1/5)", "equivalent_wavevectors": 16, "frequency_cm-1": 38, "speed_km_per_s": 2.8, "lifetime_ps": 66, "percent_of_heat": 2.1}, {"branch": 2, "at": "q = (1/11, 1/11, 1/5)", "equivalent_wavevectors": 8, "frequency_cm-1": 28, "speed_km_per_s": 2.7, "lifetime_ps": 120, "percent_of_heat": 2.0}], "heat_capacity_weighted_anharmonic_linewidth_percent_of_frequency": 1.2, "cubic_forces_at_classical_thermal_displacements_percent_of_harmonic": 23, "four_phonon_percent_of_heat_carrying_phonons_scattering": 17, "tunnelling_percent_of_conductivity": 2}, "structure": {"cell": {"a": 5.606, "c": 10.926}, "sites": [["Zn", "4a", 0, 0, 0], ["Si", "4b", 0, 0, 0.5], ["As", "8d", 0.2628, 0.25, 0.125]], "relaxed_in": "r²SCAN", "starting_structure": "a calculated one from the Materials Project"}, "ground_state": {"method": "r²SCAN", "program": "dft", "energy_above_hull_meV_per_atom": 0, "magnetic_order": "none"}, "notes_on_the_results": {"notes": ["The conductivity would be 23% higher without four-phonon scattering, and 1% lower in the relaxation-time approximation.", "Our own correction for the longest sound waves, which phono3py's mesh samples poorly, gives 13% of the conductivity.", "A separate calculation of its harmonic spectrum, by frozen waves, found no imaginary mode at its own wavevectors."]}, "run_times": {"this_property": ["Drawing of randomly displaced supercells: 1 s on 4 vCPUs (Intel Xeon).", "r²SCAN single point, 54 runs: from 9 s (24 atoms, 32 k-points) to 24 s (40 atoms, 12 k-points) on 16 vCPUs, summing to 12 min.", "r²SCAN single point, 90 runs: from 16 s (24 atoms, 12 k-points) to 85 s (40 atoms, 6 k-points) on 4 vCPUs, summing to 68 min.", "r²SCAN DFPT permittivity and Born charges with their ground state (8 atoms, 147 k-points, 1,560-point k-mesh for the field's response in a reduced basis): 6.4 min on 16 vCPUs (AMD EPYC).", "phono3py and FourPhonon, phonon Boltzmann transport with three-phonon scattering and randomly sampled four-phonon processes, after a fit of force constants to given forces (8 atoms, 1,210 three-phonon q-points): 3.1 min on 16 vCPUs (Intel Xeon).", "Together these used 10 vCPU-hours."]}}